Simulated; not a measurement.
{"formula": "YSnBr5", "space_group": "P2_1/m", "property": "Bader charges", "method": {"name": "r²SCAN+rVV10, with Bader's analysis of the density", "program": "our DFT code", "known_error": "In our tests on over 100 crystals, our DFT code's and VASP's mean charges of an element differed by 0.01 e in the median, and by about 0.3 e at most, in perchlorates, where our DFT code's match a calculation with all the electrons."}, "notes": ["Sites are numbered by element in the order of the structure's list, and are given only where an element's atoms differ by 0.05 e or more.", "A Bader charge is not an oxidation state: in a salt it's usually smaller, and in an alloy it also counts how the atoms share the space.", "Our own script averages the atoms' charges, and gives any maximum of the density on a bond between two like atoms of a non-metal or metalloid to those atoms.", "The values leave out spin–orbit coupling.", "The remaining notes are on the crystal's structure and ground state.", "The gap of a halide in r²SCAN+rVV10 is typically 25 to 35% too narrow, by our tests."], "values": {"mean_charges_e": {"Y": 2.08, "Sn": 1.19, "Br": -0.65}, "charges_of_unlike_sites_e": {"Br1": -0.69, "Br2": -0.63, "Br3": -0.66, "Br4": -0.58, "Br5": -0.71}, "mean_basin_volumes_Å3": {"Y": 14.9, "Sn": 23.2, "Br": 35.5}}, "structure": {"cell": {"a": 7.771, "b": 4.217, "c": 13.329, "beta": 89.47}, "sites": [["Y", "2e", 0.0842, 0.25, 0.1494], ["Sn", "2e", 0.5822, 0.25, 0.6397], ["Br", "2e", 0.132, 0.25, 0.7867], ["Br", "2e", 0.1369, 0.25, 0.3667], ["Br", "2e", 0.4374, 0.25, 0.17], ["Br", "2e", 0.6633, 0.25, 0.4296], ["Br", "2e", 0.8125, 0.25, 0.99]], "relaxed_in": "r²SCAN+rVV10", "starting_structure": "a calculated one from the Alexandria database"}, "ground_state": {"method": "r²SCAN+rVV10", "program": "our DFT code", "energy_above_hull_meV_per_atom": 38, "magnetic_order": "none"}, "run_times": {"this_property": ["Our DFT code, r²SCAN+rVV10 single point with Bader charges (14 atoms, 100 k-points): 9 s on 16 vCPUs (AMD EPYC)."]}}